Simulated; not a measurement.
{"formula": "Ca3Au9Sb2", "space_group": "Immm", "property": "Bader charges", "method": {"name": "r²SCAN, with Bader's analysis of the density", "program": "our DFT code", "known_error": "In our tests on over 100 crystals, our DFT code's and VASP's mean charges of an element differed by 0.01 e in the median, and by about 0.3 e at most, in perchlorates, where our DFT code's match a calculation with all the electrons."}, "notes": ["Sites are numbered by element in the order of the structure's list, and are given only where an element's atoms differ by 0.05 e or more.", "A Bader charge is not an oxidation state: in a salt it's usually smaller, and in an alloy it also counts how the atoms share the space.", "Our own script averages the atoms' charges, and gives any maximum of the density on a bond between two like atoms of a non-metal or metalloid to those atoms.", "Electrons between the atoms, as in an electride, count as an atom's unless the density has a maximum there.", "The values leave out spin–orbit coupling."], "values": {"mean_charges_e": {"Ca": 1.5, "Au": -0.57, "Sb": 0.3}, "charges_of_unlike_sites_e": {"Au1": -0.42, "Au2": -0.52, "Au3": -0.65}, "mean_basin_volumes_Å3": {"Ca": 14.1, "Au": 24.4, "Sb": 23.1}}, "structure": {"cell": {"a": 4.391, "b": 10.358, "c": 13.55}, "sites": [["Ca", "2a", 0, 0, 0], ["Ca", "4i", 0, 0, 0.292], ["Au", "2d", 0.5, 0, 0.5], ["Au", "8l", 0, 0.2951, 0.1457], ["Au", "8l", 0, 0.3717, 0.344], ["Sb", "4h", 0, 0.1965, 0.5]], "relaxed_in": "r²SCAN", "starting_structure": "a calculated one from the Alexandria database"}, "ground_state": {"method": "r²SCAN", "program": "our DFT code", "energy_above_hull_meV_per_atom": 98, "magnetic_order": "none"}, "run_times": {"this_property": ["Our DFT code, r²SCAN single point with Bader charges (14 atoms, 288 k-points): 22 s on 16 vCPUs (Intel Xeon)."]}}